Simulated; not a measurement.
{"property": "binding of a point defect to a dislocation", "host": "InP", "host_structure": "zinc-blende", "dislocation": "Lomer edge dislocation", "burgers_vector": "1/2⟨110⟩, 4.18 Å long", "line": "⟨110⟩", "glide_plane": "{001}", "core": "P core", "form": "5/7 ring (rings as seen along the line)", "defect": "Ge in place of P", "series": ["Substitutes for P, and its vacancy, at the Lomer edge dislocation (P core) in InP, by defect", "Ge in place of P at the dislocations of InP, by dislocation"], "definition": "The defect's energy in the perfect crystal less that at its best place found at the core, each over the same cell without it, so that a positive value means attraction. The defect is defined by the atoms added and removed, and may take any shape. The main value has the Fermi level at the middle of each method's own gap, and on each side the charge that HSE06 makes stable there, among those found. The cores' own bands keep their filling.", "cell": "A periodic cell of 560 atoms, 16.7 Å long along the line, has two straight dislocations of opposite sign. Each lies 21 Å from the nearest other, and the cell was strained to cancel its mean stress, except along the line. The two cores are chemically unlike, and can carry opposite charges, which shifts each one's electrostatic potential. One dislocation takes the defect.", "method": "Plane-wave PAW DFT in our DFT code, at 0 K, with no vibrations or spin–orbit coupling. Every run has a cutoff of 330 eV (the middle of its fade, and below the program's default for many elements) and Gaussian smearing of 0.01 eV. r²SCAN relaxed the structures, at its own lattice. The values in HSE06 and a dielectric-dependent r²SCAN hybrid (10.3% exact exchange, which is 1/ε∞ in r²SCAN) are single points on those. Each supercell's energy follows our DFT code's search for lower electronic states, magnetic ones included. The reference is a perfect supercell of 576 atoms with the same length along the line. Forces are under 0.02 eV/Å, at the k-point (¼, ¼, ¼). Charged cells have Kumagai and Oba's correction, with r²SCAN's static permittivity (a mean of 12.7), and the two cells are aligned by the potential at the atoms farthest from the cores. A charge counts only where our own test finds its carriers bound to the defect, and not spread through the cell or along a core. A carrier that only a hybrid's own relaxation would trap is missed.", "search": "At the core the learned potential PET-MAD made 55 relaxations, from unlike sites and from random leaps. At each charge of the main search another learned potential relaxed 34 starts. DFT relaxed 10 structures: the lowest of those and some sites picked for their strain or bonding, and at other charges its own lowest and some with a bond opened. The perfect crystal was searched likewise, with 7 in DFT.", "known_errors": "This kind of calculation missed its small check against measurements. In Si, r²SCAN binds neutral O 44% and neutral B 90% more strongly than measured, and neutral Au 53% more weakly, though measurements average over sites. A weaker check of sites, mostly against images of nitride alloys, passed with 9 of 10: in eight cases in GaN, AlN and diamond (four from one experiment) r²SCAN puts the solute on the observed side of the core, as its size alone would, and in GaN it picks the dislocation that gathers more Al, but not the one that gathers more Mg. Binding energies in other hosts, and the charge levels, are unchecked. In 15 repeats, a cell with 1.8 times the atoms changed r²SCAN's binding by 0.025 eV (3%) on average, and by up to 0.08 eV (20%) for a charged dopant in GaAs. In 5, a longer line changed it by 0.016 eV (1%) on average. In 29 random cases, two searches from different seeds, one twice as wide and neither with exchanges of atoms, gave main values within 0.05 eV in 25. For a vacancy and an interstitial in SiC they differed by 0.6 and 0.7 eV (19 and 66%). In 6 cases the energy at some charge differed by over 0.1 eV, so the other charges and the levels are less sure. On 67 bindings in 14 semiconductors, r²SCAN in VASP differed by 0.024 eV (2%) on average, and at most by 0.18 eV (43%), for Cu in InP. That leaves out five in which VASP ended in another spin state, and those in which it gave no value. In 58 tests of r²SCAN, PBEsol and RPBE on small cells, these settings gave forces within 0.5% of those at 600 eV with the default cores.", "doubts": ["A charged defect's binding here includes the electrostatic potential of a charged line, which depends on the distance to the other core, and in a real crystal on its screening.", "Some of these results are doubtful; see the notes after them."], "charge": {"at_the_core": -1, "in_the_perfect_crystal": -1}, "binding_energy_eV": {"r²SCAN": 0.75, "HSE06": 0.79, "dielectric-dependent r²SCAN hybrid": 0.79}, "agreement": "All find attraction. They span 0.04 eV, or 5% of their mean size.", "by_charge": {"+3": {"r²SCAN at the core": "not calculated", "r²SCAN in the perfect crystal": "leaves holes in a band"}, "+2": {"r²SCAN at the core": "not calculated", "r²SCAN in the perfect crystal": "leaves holes in a band"}, "+1": {"r²SCAN at the core": "changes the other dislocation's bonds, probably by passing carriers to it", "r²SCAN in the perfect crystal": "4 In at 2.57–2.63 Å, 0.0 μB"}, "0": {"r²SCAN at the core": "changes the other dislocation's bonds, probably by passing carriers to it", "r²SCAN in the perfect crystal": "4 In at 2.57–2.62 Å, 1.0 μB"}, "−1": {"r²SCAN at the core": "1 P + 3 In at 2.36–2.59 Å, 0.0 μB", "r²SCAN in the perfect crystal": "4 In at 2.56 Å, 0.0 μB", "binding_eV": {"r²SCAN": 0.75, "HSE06": 0.79}}}, "charge_levels": {"about": "Transitions between the charges that count, in eV above the perfect crystal's valence edge, so with no shallow, hydrogen-like ones. HSE06 has only the charges that r²SCAN makes stable, or nearly so, in or near its gap, at the core or in the crystal. The core's are given only within the window in which the clean core stays neutral, as judged by the clean array's bands and by opening a bond to trap two carriers.", "r²SCAN": {"crystal's_gap": 1.03, "in_the_perfect_crystal": {"0/−1": 0.12}, "window": [0.37, 0.61], "at_the_core": "none found", "binding_eV_with_the_Fermi_level_at_the_window's_ends": [0.75, 0.75]}, "HSE06": {"crystal's_gap": 1.36, "in_the_perfect_crystal": {"0/−1": 0.22}, "window": [0.44, 0.91], "at_the_core": "none found", "binding_eV_with_the_Fermi_level_at_the_window's_ends": [0.79, 0.79]}}, "by_place": {"about": "r²SCAN's binding at each unlike place that it relaxed, with the charge −1 there and in the perfect crystal. ", "columns": ["x from the core's middle (Å)", "y", "the clean site's volume (% over the crystal's)", "nearest atoms", "binding (eV)"], "rows": [[1.2, 0.2, -3.0, "1 P + 3 In at 2.36–2.59 Å", 0.75], [2.3, -3.2, 9.9, "4 In at 2.59–2.68 Å", 0.73], [5.0, -0.2, 3.1, "4 In at 2.57–2.68 Å", 0.47], [10.4, -9.3, -0.3, "4 In at 2.55–2.57 Å", 0.0, "between the dislocations"], [0.0, 3.5, -10.0, "4 In at 2.49 Å", -0.51]]}, "structures_in_r²SCAN": {"about": "Of the main states. Atoms are given in Å from the guest, with z along the line, and at the core y normal to {001}. The crystal's nearest neighbours are 2.56 Å apart. A Löwdin charge depends on its basis, and suits only a comparison of the two places.", "clean_core": {"period_ang": 4.18, "in_8.35_ang_of_line": {"rings_of_3_4_5_or_7_atoms": {"5": 4, "7": 4}, "atoms_without_their_four_usual_neighbours": {"P bonded to 3 In and 1 P": 4}}, "shortest_and_longest_bonds_ang": {"In–P": [2.47, 2.72], "P–P": [2.23, 2.23]}, "least_and_greatest_bond_angle_deg": [92, 129]}, "at_the_core": {"ang_from_the_core's_middle": 1.2, "side": "level with its middle", "clean_site's_Voronoi_volume_percent_over_the_crystal's": -3.0, "clean_site's_neighbours": {"In": 3, "P": 1}, "electron's_potential_energy_at_the_clean_site_over_the_far_atoms'_eV": -0.81, "nearest_atoms": "1 P + 3 In at 2.36–2.59 Å", "ang_off_its_site": 0.06, "host_atoms_that_moved_over_0.3_bonds": 0, "Lowdin_charge_e": -0.2, "moment_added_to_the_cell_muB": 0.0, "charge_correction_eV": 0.05, "atoms": ["Ge 0.00 0.00 0.00", "P -2.36 0.04 0.00", "In 1.54 -2.04 0.00", "In 0.65 1.41 -2.07", "In 0.65 1.41 2.07", "In -2.92 1.43 2.07", "In -2.92 1.43 -2.07", "P 3.85 -0.52 0.00", "P -1.13 3.14 2.10", "P -1.13 3.14 -2.11", "P -0.03 0.06 4.20", "P -0.03 0.06 -4.20", "P 1.20 -3.50 -2.11", "P 1.20 -3.51 2.11", "In -3.91 -1.96 0.00", "P 2.74 2.76 -2.11", "P 2.74 2.77 2.11"]}, "in_the_perfect_crystal": {"nearest_atoms": "4 In at 2.56 Å", "ang_off_its_site": 0.0, "host_atoms_that_moved_over_0.3_bonds": 0, "Lowdin_charge_e": -0.38, "moment_added_to_the_cell_muB": 0.0, "charge_correction_eV": 0.05, "atoms": ["Ge 0.00 0.00 0.00", "In -1.21 0.85 2.09", "In -1.21 0.85 -2.09", "In 0.00 -2.56 0.00", "In 2.41 0.85 0.00", "P -0.01 0.00 4.20", "P -0.01 0.00 -4.20", "P 2.44 3.43 0.00", "P -1.22 3.43 2.11", "P -1.22 3.43 -2.11", "P -2.42 -3.44 0.00", "P 3.65 0.01 2.09", "P 1.21 -3.44 2.09", "P 1.21 -3.44 -2.09", "P 3.65 0.01 -2.09", "P -3.64 0.01 2.11", "P -3.64 0.01 -2.11"]}}, "notes_on_the_results": {"doubts": ["So whatever happens over about 5 Å from a core may owe more to the cell than to a lone dislocation."]}, "run_times": ["r²SCAN relaxation of the host alone in the dipole's cell, with a search for lower electronic states, in our DFT code (560 atoms): 52 s on one H200.", "a search of a defect's sites and shapes, with the learned potential PET-MAD, 2 runs (560 to 576 atoms): 135 to 273 s each on 16 vCPUs (AMD EPYC 9755, Intel Xeon).", "r²SCAN relaxation of the defect in the dipole's cell, with a search for lower electronic states, in our DFT code, 10 runs (560 atoms): 50 to 111 s each on one H100.", "relaxations with a learned potential, and not DFT, 8 runs (560 to 576 atoms): 4 to 8 s each on one shared H100.", "HSE06 single point of the defect in the dipole's cell, with a search for lower electronic states, in our DFT code, 2 runs (560 atoms): 111 to 112 s each on one H100.", "HSE06 single point of the host alone in the dipole's cell, with a search for lower electronic states, in our DFT code (560 atoms): 99 s on one H200.", "r²SCAN relaxation of carriers that the clean core traps, in the dipole's cell, with a search for lower electronic states, in our DFT code, 2 runs (560 atoms): 76 to 107 s each on one H200.", "dielectric-dependent r²SCAN hybrid single point of the defect in the dipole's cell, with a search for lower electronic states, in our DFT code (560 atoms): 142 s on one H100.", "dielectric-dependent r²SCAN hybrid single point of the host alone in the dipole's cell, with a search for lower electronic states, in our DFT code (560 atoms): 132 s on one H200.", "r²SCAN relaxation of the host alone in the perfect supercell, with a search for lower electronic states, in our DFT code (576 atoms): 46 s on one H100.", "r²SCAN relaxation of the defect in the perfect supercell, with a search for lower electronic states, in our DFT code, 5 runs (576 atoms): 52 to 182 s each on one H200.", "r²SCAN relaxation of the defect in the perfect supercell, with a search for lower electronic states, in our DFT code, 2 runs (576 atoms): 97 to 125 s each on one H100.", "HSE06 single point of the defect in the perfect supercell, with a search for lower electronic states, in our DFT code, 3 runs (576 atoms): 107 to 338 s each on one H200.", "HSE06 single point of the host alone in the perfect supercell, with a search for lower electronic states, in our DFT code (576 atoms): 111 s on one H200.", "dielectric-dependent r²SCAN hybrid single point of the defect in the perfect supercell, with a search for lower electronic states, in our DFT code (576 atoms): 157 s on one H100.", "dielectric-dependent r²SCAN hybrid single point of the host alone in the perfect supercell, with a search for lower electronic states, in our DFT code (576 atoms): 148 s on one H200."]}